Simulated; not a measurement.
{"formula": "Sc2Ru5GeSi2", "space_group": "P4/mbm", "property": "optical response and colour of a metal", "method": {"name": "r²SCAN", "program": "dft", "known_error": "In our tests on 21 metals, its reflectance near 633 nm missed the measured one by 4 percentage points in the median, but by 19 to 28 in copper, TiN and AuAl₂, and in an earlier test by 38 in VN."}, "notes": ["The spectrum is that of independent particles, without local fields or spin–orbit coupling. The free electrons' damping isn't calculated, but taken as 0.1 eV. The transitions between bands are smeared by 0.1 eV, and their lifetimes, which would smooth peaks and dips, are left out.", "A reflectance is a flat surface's at normal incidence, and the colour is that of its mirror reflection in daylight. They and ε are means over polarisations. The film is free-standing and has that mean ε, and the sunlight is AM1.5G. The sphere is far smaller than the wavelength, and a value for a range is a mean over photon energy.", "The lowest plasmon is taken as the first energy at which ε₁ rises through zero with an ε₂ under 2, or under 5 if that zero is sharp. The strongest peak of energy loss can lie far higher. Over 8 eV ε₁ often grazes zero, so the plasmon can be many eV wide, and another zero could have counted. Its energy hasn't been tested against measurement."], "structure": {"cell": {"a": 9.708, "c": 3.129}, "sites": [["Sc", "4g", 0.1717, 0.6717, 0], ["Ru", "2c", 0, 0.5, 0.5], ["Ru", "8j", 0.0689, 0.2025, 0.5], ["Ge", "2a", 0, 0, 0], ["Si", "4g", 0.3708, 0.8708, 0]], "relaxed_in": "r²SCAN", "starting_structure": "a calculated one from the Alexandria database"}, "values": {"unscreened_plasma_energy_of_free_electrons_eV": 3.45, "least_unscreened_plasma_energy_over_polarisations_eV": 2.68, "polarisation_of_plasmon_and_onset": "along c", "lowest_plasmon_eV": 8.94, "interband_onset_eV": null, "reflectance_percent": {"450 nm": 50, "550 nm": 44, "633 nm": 44, "650 nm": 43}, "permittivity_at_633_nm": {"ε1": 12, "ε2": 15}, "interband_ε2": {"0.5 eV": 28, "0.75 eV": 11, "1 eV": 8.0, "1.25 eV": 9.8, "1.5 eV": 15, "2 eV": 15, "3 eV": 20, "5 eV": 10}, "colour_CIELAB": {"L*": 73, "a*": 1, "b*": -5, "C*": 5}, "sunlight_absorbed_by_an_opaque_piece_percent": 53, "daylight_through_a_10_nm_film_percent": 27, "width_of_hyperbolic_range_eV": 0.0, "absorption_of_a_small_sphere_in_water_um2_per_um3": {"400 to 700 nm": 8.9, "700 to 1350 nm": 5.7}, "mean_interband_ε2_from_800_to_2500_nm": 13}, "ground_state": {"method": "r²SCAN", "program": "dft", "energy_above_hull_meV_per_atom": 13, "magnetic_order": "none"}, "notes_on_the_results": {"notes": ["The free electrons' plasma energy is 3.45 eV (2.7 across c and 4.6 along c). The plasmon is given for light polarised along c, where the crystal conducts best. That polarisation's ε₁ first rises through zero at 1.02 eV, but with an ε₂ of 6.3 that is too damped to count as a plasmon. The lowest zero that is sharp, or has little loss, is the plasmon at 8.94 eV.", "Up to 8 eV, the mean ε₂ of the transitions between bands has a local peak of 21 at 2.8 eV. For light polarised along c, the ε₂ of the transitions between bands is already over 1 at 0.3 eV, the lowest energy that is looked at, so no onset is given. A clear window, in which it stays under 1 just above the plasmon, is looked for only where the plasmon lies under 5 eV.", "At 633 nm, depending on the polarisation, it reflects 47% across c and 38% along c, a contrast of 9 points.", "Between 0.5 and 5 eV, a small sphere of it in water absorbs with its most prominent peak at 0.95 eV, where its cross-section for each volume is 11 μm² per μm³ and ε is −3.4 + 6.2i for the polarisation that absorbs most. By 5 eV that cross-section has risen further, to 50. The sphere's plasmon needs ε₁ near −3.5 and a small ε₂.", "From 4.23 eV to 4.55 eV, ε₁ is negative for one polarisation and positive for another, and that is the widest of several such stretches. But to count as hyperbolic it has to be larger in size than ε₂ in both, and no such range is 0.05 eV wide. Within that stretch it comes nearest at 4.36 eV, where ε is −0.90 + 14i across c and 0.68 + 15i along c."]}, "run_times": {"this_property": ["r²SCAN single point with independent-particle optics (20 atoms, 224 k-points, 112-point k-mesh for the optics, 286 bands, k·p interpolation between the k-points): 4.8 min on 4 vCPUs (AMD EPYC)."]}}